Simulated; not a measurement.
{"fragment": "cyclo[CH2CHCHCHCHCH]", "formula": "C6H7", "face": "Rh(211)", "about": "Part of a network of reactions for the thermal atomic layer deposition of Rh on itself. The slab was cut from the crystal at rev-vdW-DF2's lattice (a = 3.811 Å), and is 8.4 Å thick, with its lowest 50% of atoms held. It has (111) terraces three atoms wide, between (100) steps. In rev-vdW-DF2's tests of this slab with Cl, CO and an adatom, a finer k-mesh than the energies' moved an energy of adsorption by up to 0.02 eV (1.3%), a wider cell (where the site was the same) by 0.006 eV (0.4%), and more held layers by 0.03 eV (1.7%), where the percentages are of those energies' mean size. The clean slab has no moment in rev-vdW-DF2, but r²SCAN+rVV10 has a magnetic state that is 2 meV an atom lower, which isn't used.", "method": "Plane-wave PAW DFT. rev-vdW-DF2 made the structures and vibrations, from starts that learned potentials proposed, and r²SCAN+rVV10, optB88-vdW and RPBE are single points on those structures. optB88-vdW is close kin to rev-vdW-DF2, so their agreement shows little, and RPBE has no dispersion, so it binds large fragments too weakly. A star marks what is adsorbed. Each fragment is alone in its cell on a clean face, where a film that grows is crowded and rough. Energies are electronic, with no zero-point energy unless they say so. The slab is Rh72, with its lowest 36 atoms held, in a cell of 1.07 nm² by 25 Å, with a dipole correction. Its k-mesh is 2×2 shifted for structures and 3×3 for energies, which are extrapolated from a Gaussian smearing of 0.2 eV. Each energy had a search for lower electronic states. rev-vdW-DF2's also tested for a magnet, and the other methods have spin only where it found one. Free molecules and solids were relaxed in rev-vdW-DF2 too, in cells and meshes of their own, and each method has one cutoff for them and the slab. Atoms count as bonded within 1.22 times the sum of their covalent radii plus 0.1 Å, and hollows of different stacking aren't told apart. Wavenumbers are with the slab held still, so by the reduced mass the stretch of a bond to one of its atoms is too low, by up to about half where that atom is much the lighter.", "search": "The learned potential PET-MAD relaxed 112 starts, which were made by docking it at random sites. It then tried 96 changes to the lowest. Another learned potential relaxed 144 more starts. DFT relaxed 5 of the proposed structures.", "known_errors": ["Against 9 binding energies of H, O and small molecules on Ru, Rh and Ir, derived from measurements, the mean absolute error was 0.33 eV (29% of the mean size) in rev-vdW-DF2, 0.49 (43%) in r²SCAN+rVV10, 0.33 (29%) in optB88-vdW and 0.29 (25%) in RPBE. In rev-vdW-DF2, all of them were too strong. RPBE's error is mostly that of NH₃ and two alkanes, which it binds too weakly or not at all. In rev-vdW-DF2, 7 differences between them of over 0.2 eV (0.61 on average) were 25% off, and 100% had the right sign. So rev-vdW-DF2 missed our pass mark (0.2 eV and 25%, with differences under 50% off and 85% right in sign). Trends between faces are barely tested. No measured case had a halogen, a precursor or a large ligand, or was on Mo or a compound.", "A random 75 early fragments were searched again, about three times as hard and from another seed. In rev-vdW-DF2 that found a state over 0.1 eV lower (3% of a mean formation energy) in 6 of them, by at most 0.8 eV. The larger ones among them had had about 50 to 65 starts on PET-MAD, where later ones have 112."], "first_starts_that_became_something_else_on_PET-MAD": {"cyclo[CCHCH2CHCHCH]* + H*": 7, "cyclo[CCHCHCH2CHCH]* + H*": 3, "cyclo[CCH2CHCHCHCH]* + H*": 1, "[CH]1[CH][CH]2[CH][CH]2[CH2]1*": 1}, "formation_energy_eV": {"reaction": "6 CH4(g) → cyclo[CH2CHCHCHCHCH]* + 8.5 H2(g)", "rev-vdW-DF2": 3.85, "r²SCAN+rVV10": 4.35, "optB88-vdW": 3.9, "RPBE": 6.08, "range": "2.23 eV, 49% of their mean size (0.50 eV without RPBE)", "signs": "agree"}, "in_rev-vdW-DF2": {"bonded": "C to 1 Rh (×5)", "bonds_to_the_slab_Å": {"C1–Rh(s)": [2.17], "C3–Rh(s)": [2.21], "C5–Rh(s)": [2.15], "C10–Rh(s)": [2.14], "C12–Rh(s)": [2.2]}, "own_bonds_Å": {"C1–C3": 1.46, "C3–C5": 1.43, "C5–C7": 1.51, "C7–C10": 1.52, "C1–C12": 1.43, "C10–C12": 1.48}, "bader_charge_e": -0.13, "bader_charges_e": {"C1": -0.08, "C3": -0.08, "C5": -0.08, "C7": 0.05, "C10": -0.08, "C12": -0.09}, "work_function_eV": {"clean": 5.15, "with_it": 4.41}, "d_band_centre_of_the_bonded_atoms_when_clean_eV": -1.68, "largest_move_of_a_slab_atom_Å": 0.13, "wavenumbers_cm-1": "93 97 117 258 321 350 387 468 532 543 577 751 779 800 827 847 884 911 920 954 989 1045 1098 1113 1139 1243 1290 1336 1358 1386 1397 1434 2810 2902 2987 3013 3041 3060 3073", "poses_and_their_eV_above_it_on_the_structures_mesh": [["C to 1 Rh (×5)", 0.0], ["C to 1 Rh (×5)", 0.07], ["C to 1 Rh (×5)", 0.12], ["C to 1 Rh (×5)", 0.15], ["C to 1 Rh (×4); C to 2 Rh", 0.38]], "structure_Å": "C1 0.00 0.00 2.14; H2 -0.09 0.98 2.62; C3 1.31 -0.64 2.12; H4 2.18 -0.04 2.39; C5 1.40 -2.06 2.08; H6 2.32 -2.52 2.45; C7 0.14 -2.89 2.20; H8 -0.08 -3.03 3.28; H9 0.30 -3.90 1.79; C10 -1.05 -2.21 1.54; H11 -1.99 -2.76 1.67; C12 -1.17 -0.78 1.86; H13 -2.15 -0.38 2.14; Rh(s) -0.53 0.32 0.06; Rh(s) 1.63 -1.37 0.06; Rh(s) -0.84 -2.22 -0.59"}, "run_times": ["a search for a fragment's poses with the learned potential PET-MAD (85 atoms): 847 s on 16 vCPUs (Intel Xeon).", "relaxations with a learned potential, and not DFT (85 atoms): 18 s on one shared H100.", "rev-vdW-DF2 relaxation of a slab, 6 runs (72 to 85 atoms): 34 to 411 s each on 16 vCPUs (AMD EPYC, Intel Xeon).", "rev-vdW-DF2 single point on a slab, with a search for lower electronic states, 3 runs (72 to 85 atoms): 25 to 545 s each on 16 vCPUs (AMD EPYC, Intel Xeon).", "r²SCAN+rVV10 single point on a slab, with a search for lower electronic states, 2 runs (72 to 85 atoms): 122 to 230 s each on 16 vCPUs (AMD EPYC, Intel Xeon).", "optB88-vdW single point on a slab, with a search for lower electronic states, 2 runs (72 to 85 atoms): 38 to 65 s each on 16 vCPUs (AMD EPYC).", "RPBE single point on a slab, with a search for lower electronic states, 2 runs (72 to 85 atoms): 29 to 60 s each on 16 vCPUs (AMD EPYC, Intel Xeon).", "rev-vdW-DF2 force constants of an adsorbate by finite differences in the DFT code, 3 runs (85 atoms): 476 to 526 s each on 16 vCPUs (AMD EPYC)."]}